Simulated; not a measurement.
{"formula": "Na3Sr2EuBiSb2", "space_group": "Amm2", "property": "effective masses", "method": {"name": "r²SCAN+rVV10 without spin–orbit coupling or phonons, as the bare bands' conductivity masses, averaged over each edge's carriers at 300 K", "program": "The DFT code and BoltzTraP2 26.3.1", "known_error": "We have no test on magnets or on bands as narrow as its holes', whose masses depend strongly on the functional, and whose real carriers often hop as small polarons."}, "notes": ["A carrier's mass is the harmonic mean over directions.", "The distance to the next band is the least at one k-point, among the states within 0.1 eV of the edge.", "A density-of-states mass is that of one band with both spins which would hold as many carriers.", "The moments are held in their order, which a real crystal may have lost at 300 K. Another order, even of nearly the same energy, can halve or double a heavy mass.", "Values are capped at 50 mₑ. A heavier mass is only rough, and the interpolation's noise can make it far too light.", "r²SCAN+rVV10 puts europium's filled 4f states too high, so the holes here may be theirs where a real crystal's aren't.", "The remaining notes are on the crystal's structure and ground state.", "r²SCAN can make the volume of a compound of divalent Eu 5% too small.", "r²SCAN puts europium's filled 4f states too high, so the real gap may be much wider than r²SCAN's.", "The ground state's two gaps alone don't show whether spin–orbit coupling has inverted the bands.", "With spin–orbit coupling a gap in r²SCAN+rVV10 is usually too narrow, unless the bands are inverted, so it needn't be nearer the real one than the gap without.", "r²SCAN+rVV10 can choose the wrong magnetic order, or give one to a crystal that really has none."], "caution": "Some of these results are doubtful; see the notes after them.", "values": {"electron_mass_mₑ": 0.23, "electron_masses_by_direction_mₑ": {"along a": 0.095, "along c": 0.72, "along b": 0.86}, "electron_density_of_states_mass_mₑ": 0.21, "effective_density_of_conduction_states_at_300_K_per_cm3": 2.5e+18, "conduction_bottom_at": "Γ", "distance_to_the_next_conduction_band_of_its_spin_eV": 0.32, "distance_to_the_conduction_bottom_of_the_other_spin_eV": 0.25, "hole_mass_mₑ": 10, "hole_masses_by_direction_mₑ": {"along a": 3.6, "along b": "over 50", "along c": "over 50"}, "hole_density_of_states_mass_mₑ": 5.6, "effective_density_of_valence_states_at_300_K_per_cm3": 3.3e+20, "valence_top_at": "Γ", "distance_to_the_next_valence_band_of_its_spin_eV": 0.0, "distance_to_the_valence_top_of_the_other_spin_eV": 0.77}, "structure": {"cell": {"a": 4.853, "b": 14.169, "c": 8.234}, "sites": [["Na", "2a", 0, 0, 0], ["Na", "4d", 0, 0.1221, 0.366], ["Sr", "4e", 0.5, 0.2112, 0.0313], ["Eu", "2b", 0.5, 0, 0.6628], ["Bi", "2b", 0.5, 0, 0.2476], ["Sb", "4d", 0, 0.1647, 0.7422]], "relaxed_in": "r²SCAN+rVV10", "starting_structure": "a calculated one from the Open Quantum Materials Database"}, "ground_state": {"method": "r²SCAN+rVV10", "program": "dft", "energy_above_hull_meV_per_atom": 2, "magnetic_order": "ferromagnetic", "kind_of_order_is_decided_in_this_method": false}, "notes_on_the_results": {"notes": ["Spin–orbit coupling, which is left out, takes much of r²SCAN+rVV10's gap, so the real masses may be far from these, and even several times lighter.", "Holes, whose edge lies at Γ: 3.62 mₑ along a, 78 along b and 200 along c, with a harmonic mean of 10.2. Their density-of-states mass, that of one band with both spins which would hold as many carriers as all their valleys do, is 5.59 mₑ. At the edge's own wavevector, the next band of its spin lies 0.05 eV lower. Among the states within 0.1 eV of the edge, that vertical distance falls to zero. The other spin's edge lies about 0.77 eV lower.", "The gap of these bands, 0.28 eV, is well under HSE06's, 1.15, so a light band's mass is probably too light.", "The remaining notes are on the crystal's structure and ground state.", "The magnetic order is undecided, since the lowest states are too close to rank with confidence.", "The gap depends on the order: in r²SCAN+rVV10 and on the same k-points, another state, with opposed spins and no net moment, has a gap that is 0.11 eV wider."]}, "run_times": {"this_property": ["r²SCAN+rVV10 single point with band energies, 6 runs (9 atoms, 240 k-points, spin-polarised): from 25 s (bands at 42 k-points) to 69 s (bands at 113 k-points) on 16 vCPUs, summing to 4.2 min.", "BoltzTraP2, band interpolation and Boltzmann transport (9 atoms, 11 bands, 483 irreducible k-points): 17 s on 4 vCPUs (AMD EPYC).", "Together these used 69 vCPU-minutes."]}}